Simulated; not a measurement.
{"formula": "Ba2Cu2RhF12", "space_group": "P-1", "property": "electric field gradients and quadrupole couplings", "method": {"name": "r²SCAN+U (U = 3 eV on Cu)", "program": "dft", "known_error": "In our tests on 74 crystals, none a known magnet or with a U, 83 quadrupole couplings lay typically 10% from the measured ones, but small ones can be far off, and in four salts with nearly degenerate d orbitals Fe's Mössbauer splittings were mostly 1.6 to 3 times too large."}, "notes": ["The gradients are for atoms at rest. Vzz is the tensor's principal value of largest size. A coupling is the size of eQVzz/h, for the isotope's tabulated quadrupole moment Q (Stone, IAEA, INDC(NDS)-0833, 2021). A site's number counts its element's sites in the structure's order.", "The gradients are those of the magnetic state, whose order, uneven filling of the orbitals or slight distortion can give a site a gradient or an asymmetry that the structure's symmetry forbids. Where it makes a site's atoms differ, the largest is given. An NQR line leaves out the hyperfine field of that order, which would split it.", "The remaining notes are on the crystal's structure and ground state.", "r²SCAN+U can choose the wrong magnetic order, or give one to a crystal that really has none.", "Where Cu is beyond divalent, the gap and the moments can be false: r²SCAN with a U gave both to LaCuO₃, whose films are paramagnetic metals (Wang et al., arXiv:2504.07369, 2025)."], "caution": "Some of these results are doubtful; see the notes after them.", "values": {"sites": {"Ba": {"Vzz_1e21_V_per_m2": -2.56, "asymmetry": 0.65, "isotope": "137Ba", "quadrupole_coupling_size_MHz": 14.6, "highest_NQR_line_MHz": 7.79}, "Cu": {"Vzz_1e21_V_per_m2": -18.6, "asymmetry": 0.92, "Vzz_axis": "at 88° to its shortest bond (to F)", "isotope": "63Cu", "quadrupole_coupling_size_MHz": 98.9, "highest_NQR_line_MHz": 56.0}, "Rh": {"Vzz_1e21_V_per_m2": -18.9, "asymmetry": 0.15}, "F1": {"Vzz_1e21_V_per_m2": 16.2, "asymmetry": 0.31}, "F2": {"Vzz_1e21_V_per_m2": 16.1, "asymmetry": 0.3}, "F3": {"Vzz_1e21_V_per_m2": 5.54, "asymmetry": 0.59}, "F4": {"Vzz_1e21_V_per_m2": 8.3, "asymmetry": 0.14}, "F5": {"Vzz_1e21_V_per_m2": 15.9, "asymmetry": 0.64}, "F6": {"Vzz_1e21_V_per_m2": 9.66, "asymmetry": 0.33}}}, "structure": {"cell": {"a": 5.36, "b": 7.012, "c": 7.312, "alpha": 65.37, "beta": 70.04, "gamma": 72.52}, "sites": [["Ba", "2i", 0.2185, 0.2927, 0.2838], ["Cu", "2i", 0.4496, 0.714, 0.3343], ["Rh", "1a", 0, 0, 0], ["F", "2i", 0.0315, 0.7224, 1.0005], ["F", "2i", 0.0947, 0.8905, 0.2666], ["F", "2i", 0.232, 0.4551, 0.5607], ["F", "2i", 0.3347, 0.8441, 0.535], ["F", "2i", 0.3707, 1.0009, 0.8585], ["F", "2i", 0.474, 0.4071, 0.8662]], "relaxed_in": "r²SCAN+U (U = 3 eV on Cu)", "starting_structure": "a guess, made by putting other elements into another crystal's structure, and relaxing or resizing it with learned potentials"}, "ground_state": {"method": "r²SCAN+U", "program": "dft", "energy_above_hull_meV_per_atom": 6, "magnetic_order": "antiferromagnetic", "kind_of_order_is_decided_in_this_method": false}, "notes_on_the_results": {"notes": ["By Löwdin's projections, Cu's d orbitals hold 9.15 electrons, and dxy + dx²−y² − (dxz + dyz)/2 − dz² is −0.64, with z along the axis of Vzz. These counts move charge from anions to cations, so they compare only between sites with like neighbours, and to about 0.03 electron. A positive imbalance makes Vzz more positive, but uneven p orbitals, which aren't counted, often outweigh it.", "Where the asymmetry is near 1, Vzz's sign and axis say little.", "The remaining notes are on the crystal's structure and ground state.", "The magnetic order is undecided, since the lowest states are too close to rank with confidence.", "The electrons with a U may settle in several states, and this is the lowest that a search found in this cell.", "The crystal has moments on Rh, which has no U, and in our tests on such compounds the gap in r²SCAN+U was typically a third of HSE06's.", "The ground state leaves out spin–orbit coupling, which is strong on Rh, and can change or remove the moments, and with them the order and any gap."]}, "run_times": {"this_property": ["r²SCAN+U single point with electric field gradients (34 atoms, 96 k-points, spin-polarised): 69 s on 16 vCPUs (AMD EPYC).", "r²SCAN+U single point (34 atoms, 96 k-points, spin-polarised): 84 s on 16 vCPUs (AMD EPYC).", "Together these used 41 vCPU-minutes."]}}